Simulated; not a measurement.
{"formula": "Sc2AlGe2", "space_group": "Immm", "property": "Bader charges", "method": {"name": "r²SCAN, with Bader's analysis of the density", "program": "our DFT code", "known_error": "In our tests on over 100 crystals, our DFT code's and VASP's mean charges of an element differed by 0.01 e in the median, and by about 0.3 e at most, in perchlorates, where our DFT code's match a calculation with all the electrons."}, "notes": ["A Bader charge is not an oxidation state: in a salt it's usually smaller, and in an alloy it also counts how the atoms share the space.", "Our own script averages the atoms' charges, and gives any maximum of the density on a bond between two like atoms of a non-metal or metalloid to those atoms.", "Electrons between the atoms, as in an electride, count as an atom's unless the density has a maximum there."], "caution": "The crystal's structure or ground state is in some doubt; see the notes after the results.", "values": {"mean_charges_e": {"Sc": 1.48, "Al": 0.83, "Ge": -1.9}, "mean_basin_volumes_Å3": {"Sc": 12.1, "Al": 14.3, "Ge": 26.9}}, "structure": {"cell": {"a": 3.941, "b": 5.793, "c": 8.087}, "sites": [["Sc", "4i", 0, 0, 0.2894], ["Al", "2b", 0, 0.5, 0.5], ["Ge", "4g", 0, 0.2841, 0]], "relaxed_in": "r²SCAN", "starting_structure": "a calculated one from the Alexandria database"}, "ground_state": {"method": "r²SCAN", "program": "our DFT code", "energy_above_hull_meV_per_atom": 24, "magnetic_order": "none"}, "notes_on_the_results": {"notes": ["The remaining notes are on the crystal's structure and ground state.", "Another structure of this formula, one built by analogy with a form of Sc₂AlSi₂, in space group P4/mbm, lies 12 meV per atom below the crystal."]}, "run_times": {"this_property": ["Our DFT code, r²SCAN single point with Bader charges (5 atoms, 1,080 k-points): 27 s on 4 vCPUs (Intel Xeon)."]}}